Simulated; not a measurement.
{"step": "Al(C2H5)Cl* → AlCl* + C2H5*", "face": "γ-TiAl(110)", "about": "Part of a network of reactions for the thermal atomic layer deposition of TiAl on itself. The slab was cut from the crystal at rev-vdW-DF2's lattice (a = 2.808, c = 4.064 Å), and is 8.4 Å thick, with its lowest 57% of atoms held and Al outermost. Its indices are those of the usual four-atom cell, whose a is √2 times that one. In rev-vdW-DF2 it had the lowest surface energy, by only 1 to 3%, of 8 endings of 5 low-index faces that aren't polar, each in its smallest cell, at chemical potentials midway between those of the film's equilibria with its two neighbouring solids. In rev-vdW-DF2's tests of this slab with Cl, CO and an adatom, a finer k-mesh than the energies' moved an energy of adsorption by up to 0.02 eV (1.3%), a wider cell (where the site was the same) by 0.02 eV (1.4%), and more held layers by 0.09 eV (6.0%), where the percentages are of those energies' mean size. The film is taken to be this form of the crystal, though it may grow in another, or be amorphous. The clean slab has no moment in rev-vdW-DF2, but r²SCAN+rVV10 has a magnetic state that is 5 meV an atom lower, which isn't used.", "method": "Plane-wave PAW DFT in our DFT code. rev-vdW-DF2 made the structures and vibrations, from starts that learned potentials proposed, and r²SCAN+rVV10, optB88-vdW and RPBE are single points on those structures. optB88-vdW is close kin to rev-vdW-DF2, so their agreement shows little, and RPBE has no dispersion, so it binds large fragments too weakly. A star marks what is adsorbed. Each fragment is alone in its cell on a clean face, where a film that grows is crowded and rough. Energies are electronic, with no zero-point energy unless they say so. The slab is Al48Ti36, with its lowest 48 atoms held, in a cell of 1.37 nm² by 27.5 Å, with a dipole correction. Its k-mesh is 2×2 shifted for structures and 3×3 for energies, which are extrapolated from a Gaussian smearing of 0.2 eV. Each energy had a search for lower electronic states. rev-vdW-DF2's also tested for a magnet, and the other methods have spin only where it found one. Wavenumbers are with the slab held still, so by the reduced mass the stretch of a bond to one of its atoms is too low, by up to about half where that atom is much the lighter. Reactants and products are each at their lowest found, and apart, from runs that aren't among those timed here. Atoms count as bonded within 1.22 times the sum of their covalent radii plus 0.1 Å, and hollows of different stacking aren't told apart.", "search": "The learned potential PET-MAD began 18 scans and 40 guesses with the bonds half made, and refined the lowest, which it also tried at 24 other places. Another learned potential climbed from 32 copies of the lowest tops. DFT tried 3 of the lowest paths, and a lower one may exist. Moves between sites and conformers are taken to be faster than the step. One calculator jumped between all these structures, which is the likely cause of any warning on its trajectory's energy.", "known_errors": ["Against 15 barriers of small molecules on Ru, Rh, Ir and NiAl, derived from measurements (three are those of functionals that match molecular beams, one of them RPBE), the mean absolute error was 0.41 eV (46% of the mean size) in rev-vdW-DF2, 0.50 (55%) in r²SCAN+rVV10, 0.35 (39%) in optB88-vdW and 0.16 (18%) in RPBE. On average rev-vdW-DF2 put the 7 from the gas 0.56 eV (77%) too low, the 5 splittings on the surface 0.29 eV (31%) too low and the 3 recombinations 0.28 eV (22%) too high. In rev-vdW-DF2, 29 differences between them of over 0.2 eV (0.87 on average) were 58% off, and 86% had the right sign. So rev-vdW-DF2 missed our pass mark (0.2 eV and 25%, with differences under 50% off and 85% right in sign). RPBE met it. Trends between faces are barely tested. No measured case had a halogen, a precursor or a large ligand, or was on Mo or a silicide.", "In all 26 whole reactions that were checked against tabulated enthalpies (of metal halides, carbonyls and RuO₄), all four methods put the way from the gaseous precursor to the film too far uphill, by a mean 1.6 to 1.9 eV a molecule (47% to 57% of the mean size). Their spread doesn't show this error, and how it's shared among the steps is unknown.", "A random 162 steps were searched again on PET-MAD alone, about three times as hard and from another seed. In rev-vdW-DF2 its top was over 0.1 eV lower (about 14% of a typical barrier) in 24, and that much higher in 11. Only 10 of the lower ones were converged saddles that lead to the products, and those were at most 0.5 eV lower.", "As a test of the program alone, VASP made r²SCAN+rVV10 single points on the same structures for 1099 steps of smaller fragments without spin. Its barriers differed from our DFT code's by a mean 0.004 eV (0.6% of their mean size), and by at most 0.03."], "outcome": "The top is a saddle that was converged on DFT's forces, with a negative curvature along its mode. DFT relaxations from its two sides gave the structures before and after it. Those could stop at 0.05 eV/Å, so either may be a shelf and no true minimum.", "top_above_the_reactants_eV": {"rev-vdW-DF2": 0.37, "r²SCAN+rVV10": 0.37, "optB88-vdW": 0.38, "RPBE": 0.43, "range": "0.06 eV, 15% of their mean size (0.01 eV without RPBE)"}, "reaction_energy_eV": {"rev-vdW-DF2": 0.36, "r²SCAN+rVV10": 0.39, "optB88-vdW": 0.35, "RPBE": 0.28, "range": "0.11 eV, 32% of their mean size (0.04 eV without RPBE)", "signs": "agree"}, "rates": {"about": "By transition-state theory, at kT/h over the highest in free energy of the top and the two sides, with no tunnelling, diffusion or count of equivalent paths. Where two fragments meet, a constant is per site, and is to be multiplied by both coverages. The adsorbate's atoms vibrate harmonically on a rigid slab, with imaginary modes and those under 50 cm⁻¹ raised to that, which understates the entropy of what is loosely bound.", "°C": [200, 300, 400], "forward": {"rev-vdW-DF2_zero_point_change_to_the_top_eV": -0.02, "rev-vdW-DF2_prefactor_over_the_top_at_300_°C_per_s": "1.1e+12", "log10_rate_constant_per_s": {"rev-vdW-DF2": [8.2, 8.9, 9.4], "r²SCAN+rVV10": [8.3, 9.0, 9.4], "optB88-vdW": [8.1, 8.8, 9.3], "RPBE": [7.6, 8.4, 8.9], "range": [0.7, 0.6, 0.5], "range_without_RPBE": [0.2, 0.2, 0.1]}}, "backward": {"rev-vdW-DF2_zero_point_change_to_the_top_eV": 0.0, "rev-vdW-DF2_prefactor_over_the_top_at_300_°C_per_s": "4.7e+11", "log10_rate_constant_per_s": {"rev-vdW-DF2": [11.6, 11.6, 11.6], "r²SCAN+rVV10": [12.0, 11.9, 11.9], "optB88-vdW": [11.3, 11.4, 11.4], "RPBE": [10.1, 10.4, 10.6], "range": [1.9, 1.5, 1.3], "range_without_RPBE": [0.7, 0.5, 0.5]}}}, "in_rev-vdW-DF2": {"apart": {"Al(C2H5)Cl*": "Al to 4 Al and 1 Ti; Cl to 1 Al", "AlCl*": "Al to 4 Al and 1 Ti", "C2H5*": "C to 1 Al"}, "along_the_path": {"before": {"eV_against_the_top_on_the_structures_mesh": -0.36, "parting_Al1–C2_Å": 1.99, "bonded": "Al to 4 Al and 1 Ti; Cl to 1 Al"}, "top": {"eV_against_the_top_on_the_structures_mesh": 0.0, "parting_Al1–C2_Å": 2.6, "bonded": "Al to 4 Al and 1 Ti; C to 1 Al"}, "after": {"eV_against_the_top_on_the_structures_mesh": -0.05, "parting_Al1–C2_Å": 3.33, "bonded": "Al to 4 Al and 1 Ti; C to 1 Al"}}, "at_the_top": {"bonds_to_the_slab_Å": {"Al1–Ti(s)": [2.56], "Al1–Al(s)": [2.64, 2.83, 2.89, 3.04], "C2–Al(s)": [2.09]}, "own_bonds_Å": {"C2–H3": 1.11, "C2–H4": 1.11, "C2–C5": 1.53, "C5–H6": 1.1, "C5–H7": 1.1, "C5–H8": 1.1, "Al1–Cl9": 2.15}, "bader_charge_e": -0.95, "bader_charges_e": {"Al1": 0.63, "C2": -0.74, "H3": -0.01, "H4": -0.0, "C5": 0.02, "H6": 0.0, "H7": -0.02, "H8": -0.03, "Cl9": -0.81}, "work_function_eV": {"clean": 4.29, "with_it": 4.49}, "d_band_centre_of_the_bonded_atoms_when_clean_eV": 1.13, "largest_move_of_a_slab_atom_Å": 0.37, "wavenumbers_cm-1": "57i 36 70 94 110 149 158 181 209 248 391 497 521 867 926 980 1147 1195 1362 1387 1425 1442 2883 2909 2920 2960 2981", "structure_Å": "Al1 0.00 0.00 1.24; C2 2.06 -1.14 2.35; H3 1.14 -1.41 2.90; H4 2.67 -2.06 2.42; C5 2.79 0.01 3.06; H6 2.94 -0.19 4.13; H7 3.77 0.20 2.60; H8 2.23 0.96 2.99; Cl9 -0.80 0.50 3.17; Ti(s) -0.10 0.27 -1.30; Al(s) -2.27 -1.14 -0.01; Al(s) 2.16 -1.16 0.26; Al(s) -2.22 1.65 -0.02; Al(s) 1.97 1.68 -0.04"}}, "run_times": ["a search for a fragment's poses with the learned potential PET-MAD (93 atoms): 869 s on 16 vCPUs (Intel Xeon).", "a search for a step's saddles with the learned potential PET-MAD (93 atoms): 1,641 s on 16 vCPUs (Intel Xeon).", "rev-vdW-DF2 search for a saddle and its ends in our DFT code, with the learned potential PET-MAD choosing the steps, 2 runs (93 atoms): 538 to 1,333 s each on 16 vCPUs (AMD EPYC, Intel Xeon).", "rev-vdW-DF2 relaxation of a slab in our DFT code (84 atoms): 24 s on 16 vCPUs (AMD EPYC).", "rev-vdW-DF2 single point on a slab in our DFT code, with a search for lower electronic states, 3 runs (84 to 93 atoms): 22 to 315 s each on 16 vCPUs (AMD EPYC).", "r²SCAN+rVV10 single point on a slab in our DFT code, with a search for lower electronic states, 2 runs (84 to 93 atoms): 122 to 180 s each on 16 vCPUs (AMD EPYC).", "optB88-vdW single point on a slab in our DFT code, with a search for lower electronic states, 2 runs (84 to 93 atoms): 37 to 60 s each on 16 vCPUs (AMD EPYC).", "RPBE single point on a slab in our DFT code, with a search for lower electronic states, 2 runs (84 to 93 atoms): 27 to 120 s each on 16 vCPUs (AMD EPYC).", "searches for saddles and their ends with a learned potential, and not DFT (93 atoms): 51 s on one shared H100.", "rev-vdW-DF2 force constants of an adsorbate by finite differences in our DFT code, 2 runs (93 atoms): 429 to 651 s each on 16 vCPUs (AMD EPYC, Intel Xeon)."]}